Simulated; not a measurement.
{"formula": "SiB6", "space_group": "Pm-3m", "property": "the elastic constants, and the bulk, shear and Young's moduli", "method": {"name": "small strains, starting from the crystal as relaxed in RPBE", "program": "our DFT code", "run_in": "RPBE", "as_run": ["Our DFT code strained the relaxed crystal, in RPBE."], "by_quantity": ["elastic constant C₁₁, elastic constant C₁₂, elastic constant C₁₃, elastic constant C₃₃, elastic constant C₄₄, elastic constant C₆₆: RPBE; from a calculation that gave no moduli"], "in_general": "The cell is strained slightly along each independent direction, its atoms are relaxed, and the elastic constants are read from the stresses, in the ground state's own method and magnetic order. The moduli are Hill's means for a dense polycrystal at 0 K. They say how a perfect crystal gives at first, and nothing of when it yields or breaks. Our DFT code, VASP or ABINIT gives the forces and stresses, and our own scripts fit the constants to them. Outside our DFT code they also relax the atoms, and they correct VASP's stress for its cutoff."}, "notes": ["Our DFT code strained the relaxed crystal, in RPBE."], "caution": "Some of these results are doubtful; see the notes after them.", "structure": {"cell": {"a": 4.157}, "sites": [["Si", "1a", 0, 0, 0], ["B", "6f", 0.2001, 0.5, 0.5]], "relaxed_in": "RPBE", "starting_structure": "a calculated one from the Materials Project"}, "values": {"bulk_modulus_in_GPa": null, "shear_modulus_in_GPa": null, "Young's_modulus_in_GPa": null}, "notes_on_the_results": {"notes": ["Elastic constants in GPa (atoms relaxed under strains of about 2%): C₁₁ = 393, C₁₂ = 21.3, C₄₄ = −10.4.", "The crystal is mechanically unstable, and has no moduli: the strain ε₆ lowers its energy."], "on_the_method": {"caveats": ["The crystal is mechanically unstable, and has no moduli: the strain ε₆ lowers its energy.", "This cubic structure comes from an early report, and calculations find it mechanically unstable. Real SiB₆ is a far larger, disordered orthorhombic crystal."]}}, "run_times": {"this_calculation": ["Our DFT code, RPBE relaxation in a fixed cell for the elastic constants, 2 runs (7 atoms, 16×16×16 k-mesh, 5 steps): 8 to 14 s each on 16 vCPUs."]}}